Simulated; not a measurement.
{"formula": "RbGdTe4", "space_group": "P4/nbm", "property": "effective masses", "method": {"name": "r²SCAN+rVV10 without spin–orbit coupling or phonons, as the bare bands' conductivity masses, averaged over each edge's carriers at 300 K", "program": "The DFT code and BoltzTraP2 26.3.1", "known_error": "We have no test on magnets, whose masses depend strongly on the functional."}, "notes": ["A carrier's mass is the harmonic mean over directions.", "The distance to the next band is the least at one k-point, among the states within 0.1 eV of the edge.", "Spin–orbit coupling on its heavy atoms can change the masses markedly.", "The moments are held in their order, which a real crystal may have lost at 300 K. Another order, even of nearly the same energy, can halve or double a heavy mass.", "The remaining notes are on the crystal's structure and ground state.", "r²SCAN+rVV10 can choose the wrong magnetic order, or give one to a crystal that really has none."], "caution": "The crystal's structure or ground state is in some doubt; see the notes after the results.", "values": {"electron_mass_mₑ": 0.71, "electron_masses_by_direction_mₑ": {"in the ab plane": 0.49, "along c": 7.1}, "electron_density_of_states_mass_mₑ": 2.4, "effective_density_of_conduction_states_at_300_K_per_cm3": 9.4e+19, "distance_to_the_next_conduction_band_of_its_spin_eV": 0.0, "hole_mass_mₑ": 0.47, "hole_masses_by_direction_mₑ": {"in the ab plane": 0.31, "along c": 41}, "hole_density_of_states_mass_mₑ": 1.0, "effective_density_of_valence_states_at_300_K_per_cm3": 2.5e+19, "distance_to_the_next_valence_band_of_its_spin_eV": 0.63}, "structure": {"origin_choice": 2, "cell": {"a": 6.871, "c": 8.988}, "sites": [["Rb", "2a", 0.25, 0.25, 0], ["Gd", "2b", 0.25, 0.25, 0.5], ["Te", "8m", 0.1061, 0.8939, 0.2949]], "relaxed_in": "r²SCAN+rVV10", "starting_structure": "a measured one from the Crystallography Open Database"}, "ground_state": {"method": "r²SCAN+rVV10", "program": "dft", "energy_above_hull_meV_per_atom": 0, "magnetic_order": "antiferromagnetic"}, "notes_on_the_results": {"notes": ["The magnetic cell is twice as large as the crystal's primitive cell. That folds the bands, so the next band can be the same one, brought from another wavevector.", "The remaining notes are on the crystal's structure and ground state.", "In r²SCAN+rVV10, a gap as narrow as this crystal's is often half the real one, or less."]}, "run_times": {"this_property": ["r²SCAN+rVV10 single point with band energies, 7 runs (24 atoms, 4×4×4 k-mesh, spin-polarised): from 21 s (bands at 1 k-point) to 4.4 min (bands at 262 k-points) on 16 vCPUs (AMD EPYC), summing to 20 min.", "BoltzTraP2, band interpolation and Boltzmann transport (24 atoms, 18 bands, 610 irreducible k-points): 11 s on 4 vCPUs (AMD EPYC).", "Together these used 5.2 vCPU-hours."]}}